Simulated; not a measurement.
{"formula": "Na3GdI3Br3", "space_group": "R3", "property": "orbital make-up of the electronic states", "method": {"name": "r²SCAN+rVV10, with Löwdin's projections of the states", "program": "our DFT code", "known_error": "In our tests on 61 crystals, our DFT code and VASP agreed within 0.05 eV on a centre and 1 point on a share nine times in ten, but another choice of orbitals often changes a share by 10 to 60% of itself, and typically moves a centre by 0.1 eV, or by 0.3 for an early metal's d and 0.7 for a metal's p."}, "notes": ["Our DFT code projects the states on free atoms' orbitals, made orthogonal by Löwdin's method, and our own script averages over energy, so counts and shares are approximate.", "A shell's centre is the mean energy of the middle 80% of its filled states, over all its element's atoms, and its marks are the means around their 10% and 90% points. Its count includes its share of the bonds, so a formally empty shell has one too.", "r²SCAN puts Gd's filled 4f states about 3 eV too high, and its empty ones too low.", "Energies are from the valence-band top, and states are counted down to −12 eV, or −17 for Gd 5d, I 5p and Br 4p. A shell may have gaps between its marks, so its centre is a mean and needn't be a level. Weight in a distant band can pull a mark far out, and the centre too.", "The shares of the highest filled and the lowest empty state are means over any states that are degenerate with them. Those within 0.3 eV can differ, since a flatter band nearby can outweigh that state.", "The rest of the states lies in shells that aren't named, such as most elements' outer s, or in no orbital, as between the atoms. Most metals' empty p shells aren't projected on, so their neighbours' counts and shares take in part of that weight.", "The d shell of Gd is wide enough to take in part of the neighbours' states, so its weight in the filled states can be too high.", "These states are calculated without spin–orbit coupling, which would split Br 4p, Gd 4f and I 5p.", "The remaining notes are on the crystal's structure and ground state.", "The gap of a halide in r²SCAN+rVV10 is typically 25 to 35% too narrow, by our tests.", "With spin–orbit coupling a gap in r²SCAN+rVV10 is usually too narrow, so it needn't be nearer the real one than the gap without.", "r²SCAN+rVV10 can choose the wrong magnetic order, or give one to a crystal that really has none."], "caution": "The crystal's structure or ground state is in some doubt; see the notes after the results.", "structure": {"cell": {"a": 7.54, "c": 20.627}, "sites": [["Na", "3a", 0, 0, 0], ["Na", "3a", 0, 0, 0.1723], ["Na", "3a", 0, 0, 0.4781], ["Gd", "3a", 0, 0, 0.6801], ["I", "9b", 0.0179, 0.668, 0.2537], ["Br", "9b", 0, 0.3611, 0.419]], "relaxed_in": "r²SCAN+rVV10", "starting_structure": "a calculated one, made by putting other elements into a structure from the Materials Project or the Crystallography Open Database and relaxing it with the learned potential PET-OMat"}, "values": {"filled_shells": {"Gd 5d": {"electrons_per_atom": 1.7, "centre_eV": null, "lower_mark_eV": null, "upper_mark_eV": -1.0}, "Gd 4f": {"electrons_per_atom": 7.1, "centre_eV": -4.53, "lower_mark_eV": -4.6, "upper_mark_eV": -4.5}, "I 5p": {"electrons_per_atom": 5.5, "centre_eV": -1.07, "lower_mark_eV": -2.3, "upper_mark_eV": -0.3}, "Br 4p": {"electrons_per_atom": 5.6, "centre_eV": -2.03, "lower_mark_eV": -2.9, "upper_mark_eV": -1.0}}, "shares_within_0.3_eV_of_the_valence_band_top_percent": {"I 5p": 95, "Br 4p": 3, "Gd 5d": 1, "the rest": 1}, "shares_within_0.3_eV_of_the_conduction_band_bottom_percent": {"Gd 4f": 98, "I 5p": 1, "the rest": 1}, "shares_of_the_highest_filled_state_percent": {"I 5p": 95, "Br 4p": 4, "Gd 5d": 1, "the rest": 1}, "shares_of_the_lowest_empty_state_percent": {"Gd 4f": 99, "the rest": 1}, "other_spins_edge_below_the_valence_band_top_eV": 0.04, "other_spins_edge_above_the_conduction_band_bottom_eV": 1.03, "top_and_bottom_have_opposite_spins": true}, "ground_state": {"method": "r²SCAN+rVV10", "program": "our DFT code", "energy_above_hull_meV_per_atom": 34, "magnetic_order": "ferromagnetic", "kind_of_order_is_decided_in_this_method": false}, "notes_on_the_results": {"notes": ["Part of Gd 5d lies far down, among the s bands, which pull its lower mark down to −11.7 eV, and can pull its centre too, which comes out at −2.89 eV, so neither is given as a value.", "The remaining notes are on the crystal's structure and ground state.", "The magnetic order is undecided, since the lowest states are too close to rank with confidence. The spins lie 7.5 Å or more apart and hardly couple, so they would be paramagnetic at all but the lowest temperatures."]}, "run_times": {"this_property": ["Our DFT code, r²SCAN+rVV10 single point with density of states (10 atoms, 4×4×4 k-mesh, 9×9×9 k-mesh for the density of states, spin-polarised): 2.3 min on 16 vCPUs (Intel Xeon)."]}}